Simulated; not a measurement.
{"material": "amorphous Sr₀.₉Nb₀.₁O₁.₁₅ on GaP", "family": "amorphous insulators on silicon, germanium and other cubic channels", "design": {"channel": "GaP", "host": "Sr", "guest": "Nb", "share": 0.1, "nitrogen": 0}, "what": "one periodic stack of amorphous Sr₀.₉Nb₀.₁O₁.₁₅ and GaP(001), with two interfaces", "formula": "Ga48Nb6Sr49O76P40", "method": "A stack is periodic, with two abrupt interfaces on GaP(001), and has no native oxide, interlayer, hydrogen or fixed charge. Both of the channel's faces end in Ga. The insulator has just enough extra anions to take the electrons of the faces' cut bonds. The insulator was melted and quenched between the faces by the learned potential PET-MAD, with every mass set to 25 u, under restraints that keep the channel whole, its back bonds free of anions, the anions apart and the film unpolarised. Then r²SCAN relaxed it for up to about eight steps at one k-point, with the channel's inner planes held, and lined up the two sides by the potentials at their atoms. The insulator's edges are medians over 6 cells of the glass alone, which PET-MAD quenched and r²SCAN relaxed. They are from PBE0 with 1/ε∞ of exact exchange, in one snapshot of PET-MAD's zero-point and 300 K vibrations. The channel's edges are HSE06's at r²SCAN's lattice, with the valence edge raised as spin–orbit coupling raises r²SCAN's. The code is our DFT code, but for the channel's lattice and spin–orbit shift and the glass's ε∞, which are VASP's.", "check_against_measurements": {"summary": "This method failed its check, against internal photoemission from one group on 12 channels and photoemission from seven groups on silicon. Between channels, a change in the insulator's conduction edge over the channel's valence edge was 0.68 eV off (root mean square), where 0.5 was allowed and predicting no change gives 0.70. A change of insulator was 0.69 eV off for electrons, against 0.64, and 0.87 for holes, against 0.92. Without silica, both were about twice as far off as predicting no change. Against internal photoemission, the conduction edges of insulators other than silica lay 0.5 eV too low on silicon, on average, and 0.5 eV too high on germanium. Barriers for holes were 0.7 eV too high on average, and Al₂O₃'s and HfO₂'s on silicon 0.9 to 2.3 eV too high. Nine of the alloy channels weren't compared, SiGe among them. The channel's gap, which the barrier for electrons subtracts, is unchecked, as are the density, the permittivity and the bonds.", "properties": {}}, "caveats": ["The potential feels no long-range field, and it sets where the ions near the interface end up, and so the interface's dipole. Melting eight pairs again in r²SCAN moved their mean barriers by up to 0.7 eV, and the standard errors leave that out.", "A stack has a gap if r²SCAN gives it over 0.3 eV at its one k-point. The others are averaged in, and the mean is unsound if they are the majority.", "By our own rule, a cell is partly crystallised if its cations' strongest Bragg peak is over half a perfect crystal's. Glassy ones have 0.15 to 0.4 of it, and some lie between.", "The hybrid's gaps of these glasses can miss those of real films by about 2 eV either way. Silica's is 9.9 eV against a measured 8.9 (Afanas'ev and Stesmans, 2000)."], "this_stack": {"electron_barrier_ev": 0.635, "hole_barrier_ev": 1.532, "r2scan_gap_at_one_k_point_ev": 2.009}, "mean_of_all_stacks": {"electron_barrier_ev": 0.471, "hole_barrier_ev": 1.696, "percent_with_a_gap": 100.0}, "partly_crystallised": false, "strongest_bragg_peak_of_the_cations": 0.184, "mean_atom_of_the_channel_faces": {"bonds_to_insulator_anions": 1.938, "bonds_to_insulator_cations": 0.0, "bonds_along_the_face": 0.0, "share_with_under_four_bonds": 0.062}, "largest_force_left_ev_angstrom": 0.214, "quench_ps": 13.8, "structure_from_learned_potential": {"lattice_angstrom": [[10.9, 0.0, 0.0], [0.0, 10.9, 0.0], [0.0, 0.0, 36.864]], "sites_fractional": [["Ga", 0.9869, 0.9942, 0.3671], ["Ga", 0.2972, 0.25, 0.3773], ["Ga", 0.994, 0.4976, 0.3588], ["Ga", 0.2976, 0.7708, 0.3752], ["Ga", 0.5072, 0.9989, 0.3647], ["Ga", 0.7173, 0.217, 0.3801], ["Ga", 0.4853, 0.4954, 0.3752], ["Ga", 0.772, 0.7728, 0.3735], ["P", 0.1315, 0.3606, 0.3354], ["P", 0.3783, 0.127, 0.3315], ["P", 0.1375, 0.8755, 0.3361], ["P", 0.381, 0.6281, 0.3348], ["P", 0.627, 0.3744, 0.3393], ["P", 0.8645, 0.1301, 0.3348], ["P", 0.6347, 0.8693, 0.3326], ["P", 0.8701, 0.6347, 0.3309], ["Ga", 0.9969, 0.2481, 0.2965], ["Ga", 0.2494, 0.0008, 0.296], ["Ga", 0.0076, 0.7562, 0.296], ["Ga", 0.2505, 0.5004, 0.2975], ["Ga", 0.5057, 0.2562, 0.2969], ["Ga", 0.7517, 0.0018, 0.2957], ["Ga", 0.5025, 0.7492, 0.296], ["Ga", 0.7456, 0.4959, 0.2969], ["P", 0.125, 0.125, 0.2587], ["P", 0.375, 0.375, 0.2587], ["P", 0.125, 0.625, 0.2587], ["P", 0.375, 0.875, 0.2587], ["P", 0.625, 0.125, 0.2587], ["P", 0.875, 0.375, 0.2587], ["P", 0.625, 0.625, 0.2587], ["P", 0.875, 0.875, 0.2587], ["Ga", 0.0, 0.0, 0.2218], ["Ga", 0.25, 0.25, 0.2218], ["Ga", 0.0, 0.5, 0.2218], ["Ga", 0.25, 0.75, 0.2218], ["Ga", 0.5, 0.0, 0.2218], ["Ga", 0.75, 0.25, 0.2218], ["Ga", 0.5, 0.5, 0.2218], ["Ga", 0.75, 0.75, 0.2218], ["P", 0.125, 0.375, 0.1848], ["P", 0.375, 0.125, 0.1848], ["P", 0.125, 0.875, 0.1848], ["P", 0.375, 0.625, 0.1848], ["P", 0.625, 0.375, 0.1848], ["P", 0.875, 0.125, 0.1848], ["P", 0.625, 0.875, 0.1848], ["P", 0.875, 0.625, 0.1848], ["Ga", 0.0, 0.25, 0.1478], ["Ga", 0.25, 0.0, 0.1478], ["Ga", 0.0, 0.75, 0.1478], ["Ga", 0.25, 0.5, 0.1478], ["Ga", 0.5, 0.25, 0.1478], ["Ga", 0.75, 0.0, 0.1478], ["Ga", 0.5, 0.75, 0.1478], ["Ga", 0.75, 0.5, 0.1478], ["P", 0.125, 0.125, 0.1109], ["P", 0.375, 0.375, 0.1109], ["P", 0.125, 0.625, 0.1109], ["P", 0.375, 0.875, 0.1109], ["P", 0.625, 0.125, 0.1109], ["P", 0.875, 0.375, 0.1109], ["P", 0.625, 0.625, 0.1109], ["P", 0.875, 0.875, 0.1109], ["Ga", 0.9998, 0.0011, 0.0736], ["Ga", 0.252, 0.2524, 0.0741], ["Ga", 0.9967, 0.496, 0.0725], ["Ga", 0.25, 0.7495, 0.0758], ["Ga", 0.5066, 0.0032, 0.0731], ["Ga", 0.7503, 0.2506, 0.0706], ["Ga", 0.4957, 0.5043, 0.0736], ["Ga", 0.7505, 0.7487, 0.0743], ["P", 0.1272, 0.372, 0.0363], ["P", 0.3912, 0.1436, 0.0357], ["P", 0.1291, 0.8719, 0.0392], ["P", 0.3662, 0.6301, 0.0373], ["P", 0.6178, 0.3912, 0.0327], ["P", 0.8858, 0.1218, 0.0312], ["P", 0.6324, 0.8755, 0.0364], ["P", 0.8683, 0.6236, 0.0351], ["Ga", 0.0536, 0.2185, 0.9955], ["Ga", 0.2675, 0.9996, 0.0099], ["Ga", 0.0102, 0.7391, 0.0022], ["Ga", 0.2297, 0.518, 0.9996], ["Ga", 0.4618, 0.3137, 0.9935], ["Ga", 0.7906, 0.9547, 0.9978], ["Ga", 0.4871, 0.7634, 0.003], ["Ga", 0.7099, 0.5502, 0.9951], ["Sr", 0.2009, 0.9033, 0.9358], ["Sr", 0.8657, 0.8832, 0.5988], ["O", 0.5078, 0.2889, 0.4918], ["O", 0.3413, 0.9572, 0.4834], ["O", 0.9068, 0.6764, 0.5721], ["O", 0.0508, 0.8335, 0.4785], ["Nb", 0.0722, 0.0125, 0.6574], ["O", 0.6734, 0.0392, 0.4852], ["O", 0.7693, 0.8571, 0.6601], ["O", 0.5325, 0.265, 0.9504], ["Sr", 0.0609, 0.5235, 0.7427], ["O", 0.4038, 0.0078, 0.5912], ["O", 0.5076, 0.7266, 0.5069], ["O", 0.7432, 0.7251, 0.4201], ["O", 0.8632, 0.1495, 0.9055], ["O", 0.058, 0.3029, 0.7327], ["O", 0.9678, 0.4998, 0.4064], ["Sr", 0.7248, 0.5013, 0.7286], ["Sr", 0.7761, 0.2462, 0.9584], ["Sr", 0.5628, 0.4512, 0.6463], ["O", 0.1131, 0.6259, 0.9763], ["O", 0.4102, 0.1397, 0.7965], ["O", 0.2703, 0.1898, 0.4224], ["Sr", 0.5841, 0.7822, 0.634], ["Sr", 0.5018, 0.0438, 0.9448], ["O", 0.3008, 0.5043, 0.5215], ["O", 0.3332, 0.804, 0.7498], ["Sr", 0.2638, 0.7581, 0.6842], ["O", 0.5814, 0.5842, 0.599], ["Sr", 0.7543, 0.0553, 0.6882], ["O", 0.9856, 0.1562, 0.4853], ["Nb", 0.0287, 0.7339, 0.8616], ["O", 0.9714, 0.1648, 0.8242], ["O", 0.7156, 0.0183, 0.9577], ["Sr", 0.4062, 0.6603, 0.8233], ["Sr", 0.3908, 0.3155, 0.5483], ["O", 0.0689, 0.7595, 0.7494], ["O", 0.1992, 0.201, 0.5351], ["O", 0.2393, 0.2842, 0.862], ["Sr", 0.9141, 0.7828, 0.7006], ["Sr", 0.7487, 0.5043, 0.432], ["Sr", 0.2451, 0.3888, 0.6586], ["Sr", 0.8758, 0.2443, 0.7629], ["O", 0.3841, 0.291, 0.7044], ["Sr", 0.5497, 0.2071, 0.7395], ["O", 0.1231, 0.9907, 0.5919], ["Sr", 0.5338, 0.9346, 0.5321], ["O", 0.9328, 0.0881, 0.6346], ["Sr", 0.9111, 0.9602, 0.7978], ["Sr", 0.5488, 0.4992, 0.9257], ["Sr", 0.7147, 0.4506, 0.823], ["O", 0.7758, 0.9629, 0.8515], ["O", 0.5615, 0.5615, 0.8629], ["Sr", 0.1519, 0.9756, 0.5216], ["O", 0.9007, 0.8683, 0.3888], ["O", 0.1562, 0.1726, 0.66], ["Sr", 0.9477, 0.3218, 0.6766], ["O", 0.3463, 0.7557, 0.6227], ["Sr", 0.4869, 0.1104, 0.4545], ["O", 0.3212, 0.0468, 0.9065], ["Sr", 0.8628, 0.9797, 0.4537], ["Sr", 0.2405, 0.074, 0.8429], ["Sr", 0.2892, 0.73, 0.4913], ["Sr", 0.8615, 0.9312, 0.9128], ["Sr", 0.6014, 0.029, 0.8141], ["O", 0.7555, 0.4739, 0.9525], ["O", 0.9357, 0.7479, 0.8196], ["Nb", 0.0783, 0.2795, 0.5072], ["O", 0.0142, 0.0095, 0.7045], ["Sr", 0.5526, 0.8395, 0.7359], ["O", 0.9804, 0.3482, 0.5418], ["Sr", 0.0152, 0.7123, 0.4254], ["Sr", 0.2138, 0.1618, 0.7333], ["Sr", 0.9625, 0.5087, 0.9262], ["Sr", 0.3633, 0.4196, 0.4586], ["Sr", 0.3941, 0.4987, 0.7365], ["O", 0.8933, 0.3748, 0.8674], ["O", 0.3785, 0.8883, 0.9814], ["O", 0.906, 0.5594, 0.6918], ["O", 0.6002, 0.1014, 0.3941], ["Sr", 0.5405, 0.7606, 0.4419], ["O", 0.2794, 0.4926, 0.7949], ["O", 0.569, 0.4137, 0.7741], ["O", 0.5354, 0.0216, 0.6951], ["O", 0.4095, 0.8942, 0.3932], ["Sr", 0.4049, 0.1308, 0.6523], ["O", 0.1179, 0.3899, 0.4714], ["Nb", 0.2769, 0.9017, 0.6008], ["O", 0.742, 0.2883, 0.7037], ["O", 0.7993, 0.5014, 0.4944], ["Sr", 0.6951, 0.6497, 0.5462], ["O", 0.8741, 0.4552, 0.7792], ["O", 0.1053, 0.5864, 0.874], ["O", 0.1659, 0.0938, 0.9777], ["O", 0.0174, 0.3048, 0.9546], ["O", 0.5263, 0.5517, 0.4205], ["O", 0.2061, 0.7787, 0.8241], ["O", 0.1474, 0.9962, 0.7812], ["O", 0.5495, 0.6285, 0.699], ["Sr", 0.3903, 0.6272, 0.5691], ["Sr", 0.1001, 0.4126, 0.831], ["Sr", 0.2173, 0.9738, 0.4298], ["O", 0.3628, 0.3942, 0.3907], ["Sr", 0.9851, 0.6062, 0.6294], ["O", 0.2646, 0.8159, 0.5548], ["O", 0.0736, 0.8858, 0.8831], ["O", 0.9145, 0.8531, 0.9764], ["O", 0.6664, 0.8496, 0.576], ["O", 0.2219, 0.5573, 0.6973], ["Sr", 0.0691, 0.2228, 0.5948], ["Nb", 0.1904, 0.8324, 0.7762], ["Nb", 0.8536, 0.2101, 0.8593], ["O", 0.0499, 0.8297, 0.6507], ["Sr", 0.419, 0.3389, 0.8225], ["O", 0.891, 0.7084, 0.892], ["O", 0.7841, 0.2727, 0.4227], ["O", 0.4089, 0.3379, 0.6149], ["O", 0.3382, 0.4159, 0.9718], ["O", 0.7427, 0.0374, 0.7597], ["Sr", 0.7312, 0.2672, 0.4925], ["O", 0.0259, 0.0631, 0.4103], ["O", 0.055, 0.4071, 0.6258], ["Sr", 0.2342, 0.2502, 0.9257], ["O", 0.5665, 0.8046, 0.8028], ["Sr", 0.0208, 0.2772, 0.4197], ["O", 0.5834, 0.6533, 0.9756], ["Sr", 0.7185, 0.7478, 0.846], ["Sr", 0.985, 0.5696, 0.5225], ["O", 0.6992, 0.2326, 0.8372], ["O", 0.2371, 0.7323, 0.42], ["O", 0.2543, 0.9604, 0.6534]]}, "structure_after_r2scan": {"lattice_angstrom": [[10.9, 0.0, 0.0], [0.0, 10.9, 0.0], [0.0, 0.0, 36.864]], "sites_fractional": [["Ga", 0.9805, 0.9922, 0.3656], ["Ga", 0.2886, 0.2512, 0.378], ["Ga", 0.9904, 0.4919, 0.3587], ["Ga", 0.2923, 0.7732, 0.3747], ["Ga", 0.5018, 0.997, 0.3652], ["Ga", 0.7117, 0.2136, 0.3806], ["Ga", 0.4807, 0.4927, 0.3758], ["Ga", 0.7658, 0.7668, 0.3725], ["P", 0.1319, 0.3598, 0.3353], ["P", 0.3751, 0.1277, 0.3321], ["P", 0.1358, 0.8773, 0.3354], ["P", 0.3781, 0.627, 0.3351], ["P", 0.6244, 0.3737, 0.3395], ["P", 0.8595, 0.1303, 0.3342], ["P", 0.6297, 0.8684, 0.3324], ["P", 0.8696, 0.6316, 0.3302], ["Ga", 0.9958, 0.2468, 0.2966], ["Ga", 0.2498, 0.0014, 0.2959], ["Ga", 0.0072, 0.7557, 0.2961], ["Ga", 0.2498, 0.5001, 0.2974], ["Ga", 0.5041, 0.2549, 0.2974], ["Ga", 0.7492, 0.9999, 0.2956], ["Ga", 0.5, 0.747, 0.296], ["Ga", 0.744, 0.4935, 0.2969], ["P", 0.125, 0.125, 0.2587], ["P", 0.375, 0.375, 0.2587], ["P", 0.125, 0.625, 0.2587], ["P", 0.375, 0.875, 0.2587], ["P", 0.625, 0.125, 0.2587], ["P", 0.875, 0.375, 0.2587], ["P", 0.625, 0.625, 0.2587], ["P", 0.875, 0.875, 0.2587], ["Ga", 0.0, 0.0, 0.2218], ["Ga", 0.25, 0.25, 0.2218], ["Ga", 0.0, 0.5, 0.2218], ["Ga", 0.25, 0.75, 0.2218], ["Ga", 0.5, 0.0, 0.2218], ["Ga", 0.75, 0.25, 0.2218], ["Ga", 0.5, 0.5, 0.2218], ["Ga", 0.75, 0.75, 0.2218], ["P", 0.125, 0.375, 0.1848], ["P", 0.375, 0.125, 0.1848], ["P", 0.125, 0.875, 0.1848], ["P", 0.375, 0.625, 0.1848], ["P", 0.625, 0.375, 0.1848], ["P", 0.875, 0.125, 0.1848], ["P", 0.625, 0.875, 0.1848], ["P", 0.875, 0.625, 0.1848], ["Ga", 0.0, 0.25, 0.1478], ["Ga", 0.25, 0.0, 0.1478], ["Ga", 0.0, 0.75, 0.1478], ["Ga", 0.25, 0.5, 0.1478], ["Ga", 0.5, 0.25, 0.1478], ["Ga", 0.75, 0.0, 0.1478], ["Ga", 0.5, 0.75, 0.1478], ["Ga", 0.75, 0.5, 0.1478], ["P", 0.125, 0.125, 0.1109], ["P", 0.375, 0.375, 0.1109], ["P", 0.125, 0.625, 0.1109], ["P", 0.375, 0.875, 0.1109], ["P", 0.625, 0.125, 0.1109], ["P", 0.875, 0.375, 0.1109], ["P", 0.625, 0.625, 0.1109], ["P", 0.875, 0.875, 0.1109], ["Ga", 0.9993, 0.0003, 0.0732], ["Ga", 0.2514, 0.2527, 0.0738], ["Ga", 0.9966, 0.4951, 0.0723], ["Ga", 0.2497, 0.749, 0.0757], ["Ga", 0.508, 0.0024, 0.0727], ["Ga", 0.7497, 0.2497, 0.07], ["Ga", 0.4963, 0.5029, 0.0734], ["Ga", 0.7507, 0.748, 0.0738], ["P", 0.1248, 0.3699, 0.0355], ["P", 0.3906, 0.1424, 0.0359], ["P", 0.1268, 0.8691, 0.0388], ["P", 0.3652, 0.627, 0.0373], ["P", 0.6159, 0.3874, 0.0325], ["P", 0.883, 0.1176, 0.0304], ["P", 0.6334, 0.8744, 0.0356], ["P", 0.8663, 0.6196, 0.0345], ["Ga", 0.0488, 0.2144, 0.9951], ["Ga", 0.2674, 0.9975, 0.0101], ["Ga", 0.0088, 0.7339, 0.0014], ["Ga", 0.2303, 0.5145, 0.9987], ["Ga", 0.4606, 0.3073, 0.9927], ["Ga", 0.7918, 0.9491, 0.9949], ["Ga", 0.4868, 0.7599, 0.003], ["Ga", 0.707, 0.5431, 0.994], ["Sr", 0.1879, 0.8921, 0.9391], ["Sr", 0.8208, 0.8445, 0.602], ["O", 0.4956, 0.2704, 0.4943], ["O", 0.3198, 0.9484, 0.4849], ["O", 0.8707, 0.6438, 0.5735], ["O", 0.04, 0.8294, 0.4743], ["Nb", 0.0273, 0.9771, 0.6575], ["O", 0.6484, 0.0044, 0.4824], ["O", 0.7058, 0.822, 0.6677], ["O", 0.5306, 0.2561, 0.9499], ["Sr", 0.0115, 0.4971, 0.7401], ["O", 0.3666, 0.9655, 0.594], ["O", 0.4749, 0.703, 0.5049], ["O", 0.7426, 0.7212, 0.4197], ["O", 0.8607, 0.119, 0.9003], ["O", 0.9881, 0.2765, 0.7318], ["O", 0.9595, 0.4908, 0.4058], ["Sr", 0.6699, 0.4885, 0.7265], ["Sr", 0.7776, 0.233, 0.9527], ["Sr", 0.5279, 0.4097, 0.6458], ["O", 0.1142, 0.6235, 0.9755], ["O", 0.3994, 0.107, 0.8019], ["O", 0.2502, 0.1863, 0.4217], ["Sr", 0.536, 0.7376, 0.6337], ["Sr", 0.4961, 0.035, 0.9439], ["O", 0.2814, 0.469, 0.5219], ["O", 0.3035, 0.7519, 0.7544], ["Sr", 0.2198, 0.7205, 0.6867], ["O", 0.5402, 0.543, 0.597], ["Sr", 0.7097, 0.0312, 0.6887], ["O", 0.9806, 0.126, 0.484], ["Nb", 0.0452, 0.7183, 0.8587], ["O", 0.9493, 0.1605, 0.8177], ["O", 0.7133, 0.0073, 0.9549], ["Sr", 0.4001, 0.6357, 0.8159], ["Sr", 0.3655, 0.2874, 0.5509], ["O", 0.0558, 0.7258, 0.7414], ["O", 0.1664, 0.1846, 0.5396], ["O", 0.213, 0.2533, 0.8604], ["Sr", 0.8714, 0.7516, 0.7017], ["Sr", 0.7413, 0.4971, 0.4313], ["Sr", 0.2037, 0.3499, 0.6557], ["Sr", 0.8048, 0.2443, 0.7628], ["O", 0.3225, 0.2536, 0.7074], ["Sr", 0.4966, 0.1753, 0.7398], ["O", 0.0809, 0.9568, 0.5927], ["Sr", 0.5034, 0.9093, 0.5322], ["O", 0.8834, 0.0485, 0.6353], ["Sr", 0.8997, 0.9585, 0.7895], ["Sr", 0.5386, 0.4926, 0.9255], ["Sr", 0.6731, 0.4217, 0.824], ["O", 0.7729, 0.9193, 0.8432], ["O", 0.5381, 0.5381, 0.8611], ["Sr", 0.124, 0.9612, 0.522], ["O", 0.8945, 0.8641, 0.3859], ["O", 0.1096, 0.1373, 0.6596], ["Sr", 0.8898, 0.3022, 0.6745], ["O", 0.2922, 0.7145, 0.6217], ["Sr", 0.4709, 0.0973, 0.4546], ["O", 0.3124, 0.0307, 0.9076], ["Sr", 0.8463, 0.9665, 0.451], ["Sr", 0.235, 0.0371, 0.8433], ["Sr", 0.2599, 0.7276, 0.4873], ["Sr", 0.8455, 0.9006, 0.9069], ["Sr", 0.5902, 0.9915, 0.811], ["O", 0.7508, 0.4661, 0.9515], ["O", 0.9799, 0.746, 0.811], ["Nb", 0.0479, 0.2563, 0.5091], ["O", 0.9724, 0.9741, 0.7053], ["Sr", 0.5157, 0.8033, 0.7291], ["O", 0.9243, 0.3029, 0.54], ["Sr", 0.0036, 0.7067, 0.4226], ["Sr", 0.1454, 0.1333, 0.73], ["Sr", 0.9554, 0.5007, 0.924], ["Sr", 0.378, 0.4229, 0.4628], ["Sr", 0.3434, 0.4637, 0.7343], ["O", 0.87, 0.358, 0.867], ["O", 0.3761, 0.8841, 0.9821], ["O", 0.8606, 0.5296, 0.6895], ["O", 0.5955, 0.0979, 0.3946], ["Sr", 0.5385, 0.7613, 0.443], ["O", 0.2463, 0.4637, 0.7937], ["O", 0.5309, 0.387, 0.7735], ["O", 0.4911, 0.998, 0.6978], ["O", 0.4036, 0.8939, 0.3941], ["Sr", 0.3585, 0.0919, 0.6537], ["O", 0.0694, 0.3826, 0.4769], ["Nb", 0.2341, 0.8651, 0.6011], ["O", 0.6804, 0.276, 0.6997], ["O", 0.765, 0.4844, 0.4951], ["Sr", 0.6615, 0.6167, 0.5462], ["O", 0.8175, 0.47, 0.7788], ["O", 0.1061, 0.5664, 0.8737], ["O", 0.1638, 0.0913, 0.9786], ["O", 0.0089, 0.2934, 0.953], ["O", 0.5255, 0.5536, 0.4202], ["O", 0.2123, 0.7582, 0.8279], ["O", 0.1317, 0.957, 0.7791], ["O", 0.4923, 0.5946, 0.6951], ["Sr", 0.3607, 0.608, 0.564], ["Sr", 0.0806, 0.3894, 0.8306], ["Sr", 0.1972, 0.9712, 0.4304], ["O", 0.3686, 0.3852, 0.3937], ["Sr", 0.9626, 0.575, 0.6294], ["O", 0.2275, 0.7917, 0.5529], ["O", 0.0727, 0.8635, 0.8851], ["O", 0.9159, 0.8462, 0.9739], ["O", 0.6243, 0.8116, 0.577], ["O", 0.1711, 0.5175, 0.694], ["Sr", 0.0164, 0.1834, 0.5947], ["Nb", 0.1564, 0.7892, 0.7782], ["Nb", 0.8422, 0.1938, 0.8562], ["O", 0.9957, 0.7974, 0.6503], ["Sr", 0.3879, 0.3119, 0.8224], ["O", 0.8908, 0.6866, 0.8815], ["O", 0.7752, 0.2672, 0.4237], ["O", 0.3778, 0.2881, 0.6175], ["O", 0.3386, 0.4118, 0.9713], ["O", 0.7164, 0.0352, 0.7576], ["Sr", 0.7166, 0.2595, 0.4939], ["O", 0.0107, 0.0593, 0.4093], ["O", 0.0118, 0.3695, 0.6239], ["Sr", 0.2239, 0.2342, 0.9242], ["O", 0.5709, 0.7652, 0.7928], ["Sr", 0.0131, 0.271, 0.4207], ["O", 0.5816, 0.6489, 0.9753], ["Sr", 0.7407, 0.7086, 0.8303], ["Sr", 0.9509, 0.5364, 0.5238], ["O", 0.6855, 0.2012, 0.8358], ["O", 0.2256, 0.7311, 0.4182], ["O", 0.2073, 0.9202, 0.6545]]}, "definitions": "The barrier for holes is the channel's valence edge less the insulator's, and that for electrons is the insulator's conduction edge less the channel's. By our own rule, the glass's valence edge passes over one filled level for every 20 anions, which in oxides usually puts it 0.2 to 0.7 eV under the highest, and with nitrogen can put it further. Its conduction edge passes over up to as many empty levels that are spread over fewer than ten atoms.", "run_times": ["r²SCAN and HSE06 on the channel's crystal in our DFT code (8 atoms): 15 s on 16 vCPUs (AMD EPYC).", "melt, quench and vibrations of the glass with PET-MAD, 6 runs (94 atoms): 1,739 to 2,631 s each on 4 vCPUs (AMD EPYC).", "r²SCAN relaxation of the glass in our DFT code, 6 runs (94 atoms): 145 to 549 s each on 16 vCPUs (AMD EPYC, Intel Xeon).", "levels of the glass in our DFT code, once with HSE06 and twice with dielectric-dependent PBE0, 6 runs (94 atoms): 224 to 423 s each on 16 vCPUs (AMD EPYC, Intel Xeon).", "melt and quench of the insulator on the channel with PET-MAD, 10 runs (219 atoms): 458 to 4,685 s each on 16 vCPUs (AMD EPYC, Intel Xeon).", "r²SCAN relaxation of the stack in our DFT code, 10 runs (219 atoms): 253 to 476 s each on 16 vCPUs (AMD EPYC, Intel Xeon)."]}